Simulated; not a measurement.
{"formula": "LuGa3", "space_group": "Pm-3m", "property": "optical response and colour of a metal", "method": {"name": "r²SCAN", "program": "dft", "known_error": "In our tests on 21 metals, its reflectance near 633 nm missed the measured one by 4 percentage points in the median, but by 19 to 28 in copper, TiN and AuAl₂, and in an earlier test by 38 in VN."}, "notes": ["The spectrum is that of independent particles, without local fields or spin–orbit coupling. The free electrons' damping isn't calculated, but taken as 0.1 eV. The transitions between bands are smeared by 0.1 eV, and their lifetimes, which would smooth peaks and dips, are left out.", "A reflectance is a flat surface's at normal incidence, and the colour is that of its mirror reflection in daylight. They and ε are means over polarisations. The film is free-standing and has that mean ε, and the sunlight is AM1.5G. The sphere is far smaller than the wavelength, and a value for a range is a mean over photon energy.", "The lowest plasmon is taken as the first energy at which ε₁ rises through zero with an ε₂ under 2, or under 5 if that zero is sharp. The strongest peak of energy loss can lie far higher. Over 8 eV ε₁ often grazes zero, so the plasmon can be many eV wide, and another zero could have counted. Its energy hasn't been tested against measurement."], "values": {"unscreened_plasma_energy_of_free_electrons_eV": 7.45, "lowest_plasmon_eV": 14.63, "interband_onset_eV": null, "reflectance_percent": {"450 nm": 73, "550 nm": 70, "633 nm": 69, "650 nm": 69}, "permittivity_at_633_nm": {"ε1": -13, "ε2": 35}, "interband_ε2": {"0.5 eV": 61, "0.75 eV": 29, "1 eV": 18, "1.25 eV": 30, "1.5 eV": 42, "2 eV": 33, "3 eV": 15, "5 eV": 6.8}, "plasmonic_quality_−ε1/ε2_at_633_nm": 0.36, "colour_CIELAB": {"L*": 87, "a*": -1, "b*": -2, "C*": 2}, "sunlight_absorbed_by_an_opaque_piece_percent": 28, "daylight_through_a_10_nm_film_percent": 11, "absorption_of_a_small_sphere_in_water_um2_per_um3": {"400 to 700 nm": 9.0, "700 to 1350 nm": 3.6}, "mean_interband_ε2_from_800_to_2500_nm": 33}, "structure": {"cell": {"a": 4.163}, "sites": [["Lu", "1a", 0, 0, 0], ["Ga", "3c", 0, 0.5, 0.5]], "relaxed_in": "r²SCAN", "starting_structure": "a measured one from the Crystallography Open Database"}, "ground_state": {"method": "r²SCAN", "program": "dft", "energy_above_hull_meV_per_atom": 0, "magnetic_order": "none"}, "notes_on_the_results": {"notes": ["With the transitions between bands, the lowest plasmon lies at 14.63 eV, where the mean ε₁ rises through zero and ε₂, with the free electrons' part, is 0.19.", "Up to 8 eV, the mean ε₂ of the transitions between bands has local peaks of 60 at 0.5 eV and 43 at 1.6 eV. It is already over 1 at 0.3 eV, the lowest energy that is looked at, so no onset is given. A clear window, in which it stays under 1 just above the plasmon, is looked for only where the plasmon lies under 5 eV.", "The absorption of a small sphere of it in water has no strong, clear peak between 0.5 and 5 eV, but rises to 78 μm² per μm³ by 5 eV. The sphere's plasmon needs ε₁ near −3.5 and a small ε₂."]}, "run_times": {"this_property": ["r²SCAN single point with independent-particle optics (4 atoms, 864 k-points, 27 empty bands): 1.8 min on 4 vCPUs (AMD EPYC)."]}}